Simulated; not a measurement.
{"formula": "Ba9Ca3La4Fe8O30", "space_group": "P1", "property": "electric field gradients and quadrupole couplings", "method": {"name": "r²SCAN+U (U = 2.5 eV on Fe)", "program": "dft", "known_error": "In our tests on 74 crystals, none a known magnet or with a U, 83 quadrupole couplings lay typically 10% from the measured ones, but small ones can be far off, and in four salts with nearly degenerate d orbitals Fe's Mössbauer splittings were mostly 1.6 to 3 times too large."}, "notes": ["The gradients are for atoms at rest. Vzz is the tensor's principal value of largest size. A coupling is the size of eQVzz/h, for the isotope's tabulated quadrupole moment Q (Stone, IAEA, INDC(NDS)-0833, 2021). A site's number counts its element's sites in the structure's order.", "The gradients are those of the magnetic state, whose order, uneven filling of the orbitals or slight distortion can give a site a gradient or an asymmetry that the structure's symmetry forbids. Where it makes a site's atoms differ, the largest is given. An NQR line leaves out the hyperfine field of that order, which would split it.", "The remaining notes are on the crystal's structure and ground state.", "In our tests on oxides, the gap in r²SCAN with a U missed measured ones by 0.5 eV on average, and was about as often too wide as too narrow.", "r²SCAN+U can choose the wrong magnetic order, or give one to a crystal that really has none."], "caution": "Some of these results are doubtful; see the notes after them.", "structure": {"cell": {"a": 6.98, "b": 11.68, "c": 11.692, "alpha": 119.92, "beta": 90.1, "gamma": 89.92}, "sites": [["Ba", "1a", 0, 0, 0], ["Ba", "1a", 0.001, 0.5261, 0.5285], ["Ba", "1a", 0.3073, 0.845, 0.6868], ["Ba", "1a", 0.4798, 0.8412, 0.1767], ["Ba", "1a", 0.4815, 0.3434, 0.6849], ["Ba", "1a", 0.4835, 0.3402, 0.1737], ["Ba", "1a", 0.7995, 0.5031, 0.0075], ["Ba", "1a", 0.817, 0.1766, 0.3469], ["Ba", "1a", 0.9962, 0.0063, 0.524], ["Ca", "1a", 0.1677, 0.6554, 0.8689], ["Ca", "1a", 0.3134, 0.1764, 0.3479], ["Ca", "1a", 0.6604, 0.1353, 0.8276], ["La", "1a", 0.1553, 0.2203, 0.8696], ["La", "1a", 0.1546, 0.6538, 0.3022], ["La", "1a", 0.6572, 0.6977, 0.8265], ["La", "1a", 0.655, 0.6983, 0.3921], ["Fe", "1a", 0.3451, 0.5109, 0.0103], ["Fe", "1a", 0.4817, 0.5277, 0.5247], ["Fe", "1a", 0.4856, 0.0011, 0.5274], ["Fe", "1a", 0.4865, 0.9999, 0.9927], ["Fe", "1a", 0.8463, 0.8478, 0.6853], ["Fe", "1a", 0.986, 0.3491, 0.172], ["Fe", "1a", 0.9885, 0.353, 0.6994], ["Fe", "1a", 0.9889, 0.8248, 0.1696], ["O", "1a", -0.0017, 0.0073, 0.7634], ["O", "1a", 0.108, 0.2674, 0.2534], ["O", "1a", 0.1071, 0.2693, 0.5347], ["O", "1a", 0.1105, 0.9882, 0.2537], ["O", "1a", 0.1573, 0.4252, 0.1003], ["O", "1a", 0.1586, 0.4301, 0.8467], ["O", "1a", 0.1588, 0.678, 0.0951], ["O", "1a", 0.3408, 0.1099, 0.6758], ["O", "1a", 0.3436, 0.1093, 0.9513], ["O", "1a", 0.3459, 0.5741, 0.6787], ["O", "1a", 0.3483, 0.5731, 0.4134], ["O", "1a", 0.3509, 0.845, 0.4152], ["O", "1a", 0.3504, 0.8451, 0.9477], ["O", "1a", 0.4854, 0.343, 0.9303], ["O", "1a", 0.487, 0.5938, 0.1811], ["O", "1a", 0.4952, 0.593, 0.9317], ["O", "1a", 0.5517, 0.0879, 0.1694], ["O", "1a", 0.5574, 0.0861, 0.4372], ["O", "1a", 0.5501, 0.3522, 0.4355], ["O", "1a", 0.6635, 0.6698, 0.5936], ["O", "1a", 0.665, 0.9302, 0.8497], ["O", "1a", 0.6657, 0.9298, 0.5978], ["O", "1a", 0.8366, 0.4974, 0.7303], ["O", "1a", 0.8352, 0.7969, 0.0277], ["O", "1a", 0.846, 0.2373, 0.0208], ["O", "1a", 0.8485, 0.5024, 0.2876], ["O", "1a", 0.8519, 0.239, 0.7394], ["O", "1a", 0.8538, 0.7873, 0.2868], ["O", "1a", 0.9876, 0.7592, 0.7656], ["O", "1a", 0.9898, 0.7599, 0.5153]], "relaxed_in": "r²SCAN+U (U = 2.5 eV on Fe)", "starting_structure": "a calculated one from the Materials Project"}, "values": {"sites": {"Ba1": {"Vzz_1e21_V_per_m2": 11.0, "asymmetry": 0.3, "isotope": "137Ba", "quadrupole_coupling_size_MHz": 63.0, "highest_NQR_line_MHz": 32.0}, "Ba2": {"Vzz_1e21_V_per_m2": 10.9, "asymmetry": 0.23, "isotope": "137Ba", "quadrupole_coupling_size_MHz": 62.1, "highest_NQR_line_MHz": 31.3}, "Ba3": {"Vzz_1e21_V_per_m2": -10.6, "asymmetry": 0.12, "isotope": "137Ba", "quadrupole_coupling_size_MHz": 60.6, "highest_NQR_line_MHz": 30.3}, "Ba4": {"Vzz_1e21_V_per_m2": 4.85, "asymmetry": 0.2, "isotope": "137Ba", "quadrupole_coupling_size_MHz": 27.7, "highest_NQR_line_MHz": 13.9}, "Ba5": {"Vzz_1e21_V_per_m2": 4.95, "asymmetry": 0.23, "isotope": "137Ba", "quadrupole_coupling_size_MHz": 28.2, "highest_NQR_line_MHz": 14.2}, "Ba6": {"Vzz_1e21_V_per_m2": 5.76, "asymmetry": 0.2, "isotope": "137Ba", "quadrupole_coupling_size_MHz": 32.8, "highest_NQR_line_MHz": 16.5}, "Ba7": {"Vzz_1e21_V_per_m2": -14.4, "asymmetry": 0.09, "isotope": "137Ba", "quadrupole_coupling_size_MHz": 82.4, "highest_NQR_line_MHz": 41.2}, "Ba8": {"Vzz_1e21_V_per_m2": -25.1, "asymmetry": 0.04, "isotope": "137Ba", "quadrupole_coupling_size_MHz": 143, "highest_NQR_line_MHz": 71.5}, "Ba9": {"Vzz_1e21_V_per_m2": 11.3, "asymmetry": 0.24, "isotope": "137Ba", "quadrupole_coupling_size_MHz": 64.3, "highest_NQR_line_MHz": 32.4}, "Ca1": {"Vzz_1e21_V_per_m2": -2.3, "asymmetry": 0.42, "isotope": "43Ca", "quadrupole_coupling_size_MHz": 2.27, "highest_NQR_line_MHz": 0.478}, "Ca2": {"Vzz_1e21_V_per_m2": -1.72, "asymmetry": 0.11, "isotope": "43Ca", "quadrupole_coupling_size_MHz": 1.7, "highest_NQR_line_MHz": 0.363}, "Ca3": {"Vzz_1e21_V_per_m2": -1.46, "asymmetry": 0.34, "isotope": "43Ca", "quadrupole_coupling_size_MHz": 1.44, "highest_NQR_line_MHz": 0.304}, "La1": {"Vzz_1e21_V_per_m2": -9.45, "asymmetry": 0.57, "Vzz_axis": "towards a neighbouring O", "isotope": "139La", "quadrupole_coupling_size_MHz": 47.1, "highest_NQR_line_MHz": 9.74}, "La2": {"Vzz_1e21_V_per_m2": -10.0, "asymmetry": 0.47, "Vzz_axis": "at 73° to its shortest bond (to O)", "isotope": "139La", "quadrupole_coupling_size_MHz": 49.8, "highest_NQR_line_MHz": 10.4}, "La3": {"Vzz_1e21_V_per_m2": -8.83, "asymmetry": 0.2, "Vzz_axis": "towards a neighbouring O", "isotope": "139La", "quadrupole_coupling_size_MHz": 44.0, "highest_NQR_line_MHz": 9.39}, "La4": {"Vzz_1e21_V_per_m2": -8.65, "asymmetry": 0.3, "Vzz_axis": "towards a neighbouring O", "isotope": "139La", "quadrupole_coupling_size_MHz": 43.1, "highest_NQR_line_MHz": 9.15}, "Fe1": {"Vzz_1e21_V_per_m2": 2.88, "asymmetry": 0.42}, "Fe2": {"Vzz_1e21_V_per_m2": 7.41, "asymmetry": 0.67}, "Fe3": {"Vzz_1e21_V_per_m2": 6.32, "asymmetry": 0.8}, "Fe4": {"Vzz_1e21_V_per_m2": 6.56, "asymmetry": 0.72}, "Fe5": {"Vzz_1e21_V_per_m2": 2.83, "asymmetry": 0.26}, "Fe6": {"Vzz_1e21_V_per_m2": 6.65, "asymmetry": 0.55}, "Fe7": {"Vzz_1e21_V_per_m2": 5.43, "asymmetry": 0.61}, "Fe8": {"Vzz_1e21_V_per_m2": 5.2, "asymmetry": 0.65}, "O1": {"Vzz_1e21_V_per_m2": 2.06, "asymmetry": 0.05, "isotope": "17O", "quadrupole_coupling_size_MHz": 1.28, "highest_NQR_line_MHz": 0.383}, "O2": {"Vzz_1e21_V_per_m2": 1.72, "asymmetry": 0.2, "isotope": "17O", "quadrupole_coupling_size_MHz": 1.07, "highest_NQR_line_MHz": 0.317}, "O3": {"Vzz_1e21_V_per_m2": 1.81, "asymmetry": 0.2, "isotope": "17O", "quadrupole_coupling_size_MHz": 1.12, "highest_NQR_line_MHz": 0.334}, "O4": {"Vzz_1e21_V_per_m2": 1.73, "asymmetry": 0.28, "isotope": "17O", "quadrupole_coupling_size_MHz": 1.07, "highest_NQR_line_MHz": 0.316}, "O5": {"Vzz_1e21_V_per_m2": 4.75, "asymmetry": 0.02, "isotope": "17O", "quadrupole_coupling_size_MHz": 2.94, "highest_NQR_line_MHz": 0.883}, "O6": {"Vzz_1e21_V_per_m2": 4.96, "asymmetry": 0.06, "isotope": "17O", "quadrupole_coupling_size_MHz": 3.07, "highest_NQR_line_MHz": 0.921}, "O7": {"Vzz_1e21_V_per_m2": 4.74, "asymmetry": 0.1, "isotope": "17O", "quadrupole_coupling_size_MHz": 2.93, "highest_NQR_line_MHz": 0.878}, "O8": {"Vzz_1e21_V_per_m2": 1.25, "asymmetry": 0.72, "isotope": "17O", "quadrupole_coupling_size_MHz": 0.777, "highest_NQR_line_MHz": 0.215}, "O9": {"Vzz_1e21_V_per_m2": 1.2, "asymmetry": 0.69, "isotope": "17O", "quadrupole_coupling_size_MHz": 0.744, "highest_NQR_line_MHz": 0.207}, "O10": {"Vzz_1e21_V_per_m2": 1.46, "asymmetry": 0.55, "isotope": "17O", "quadrupole_coupling_size_MHz": 0.904, "highest_NQR_line_MHz": 0.257}, "O11": {"Vzz_1e21_V_per_m2": 1.24, "asymmetry": 0.4, "isotope": "17O", "quadrupole_coupling_size_MHz": 0.765, "highest_NQR_line_MHz": 0.223}, "O12": {"Vzz_1e21_V_per_m2": 1.33, "asymmetry": 0.33, "isotope": "17O", "quadrupole_coupling_size_MHz": 0.824, "highest_NQR_line_MHz": 0.242}, "O13": {"Vzz_1e21_V_per_m2": 1.58, "asymmetry": 0.46, "isotope": "17O", "quadrupole_coupling_size_MHz": 0.978, "highest_NQR_line_MHz": 0.282}, "O14": {"Vzz_1e21_V_per_m2": 2.6, "asymmetry": 0.2, "isotope": "17O", "quadrupole_coupling_size_MHz": 1.61, "highest_NQR_line_MHz": 0.479}, "O15": {"Vzz_1e21_V_per_m2": 2.06, "asymmetry": 0.37, "isotope": "17O", "quadrupole_coupling_size_MHz": 1.28, "highest_NQR_line_MHz": 0.373}, "O16": {"Vzz_1e21_V_per_m2": 2.04, "asymmetry": 0.06, "isotope": "17O", "quadrupole_coupling_size_MHz": 1.26, "highest_NQR_line_MHz": 0.378}, "O17": {"Vzz_1e21_V_per_m2": 1.65, "asymmetry": 0.14, "isotope": "17O", "quadrupole_coupling_size_MHz": 1.02, "highest_NQR_line_MHz": 0.305}, "O18": {"Vzz_1e21_V_per_m2": 1.49, "asymmetry": 0.16, "isotope": "17O", "quadrupole_coupling_size_MHz": 0.923, "highest_NQR_line_MHz": 0.276}, "O19": {"Vzz_1e21_V_per_m2": 1.41, "asymmetry": 0.16, "isotope": "17O", "quadrupole_coupling_size_MHz": 0.876, "highest_NQR_line_MHz": 0.261}, "O20": {"Vzz_1e21_V_per_m2": 4.83, "asymmetry": 0.05, "isotope": "17O", "quadrupole_coupling_size_MHz": 2.99, "highest_NQR_line_MHz": 0.897}, "O21": {"Vzz_1e21_V_per_m2": 5.05, "asymmetry": 0.06, "isotope": "17O", "quadrupole_coupling_size_MHz": 3.13, "highest_NQR_line_MHz": 0.937}, "O22": {"Vzz_1e21_V_per_m2": 4.85, "asymmetry": 0.1, "isotope": "17O", "quadrupole_coupling_size_MHz": 3.0, "highest_NQR_line_MHz": 0.898}, "O23": {"Vzz_1e21_V_per_m2": -1.47, "asymmetry": 0.57, "isotope": "17O", "quadrupole_coupling_size_MHz": 0.909, "highest_NQR_line_MHz": 0.258}, "O24": {"Vzz_1e21_V_per_m2": -1.55, "asymmetry": 0.65, "isotope": "17O", "quadrupole_coupling_size_MHz": 0.957, "highest_NQR_line_MHz": 0.268}, "O25": {"Vzz_1e21_V_per_m2": 1.49, "asymmetry": 0.69, "isotope": "17O", "quadrupole_coupling_size_MHz": 0.922, "highest_NQR_line_MHz": 0.257}, "O26": {"Vzz_1e21_V_per_m2": 1.21, "asymmetry": 0.91, "isotope": "17O", "quadrupole_coupling_size_MHz": 0.748, "highest_NQR_line_MHz": 0.201}, "O27": {"Vzz_1e21_V_per_m2": 1.65, "asymmetry": 0.5, "isotope": "17O", "quadrupole_coupling_size_MHz": 1.02, "highest_NQR_line_MHz": 0.294}, "O28": {"Vzz_1e21_V_per_m2": 1.32, "asymmetry": 0.76, "isotope": "17O", "quadrupole_coupling_size_MHz": 0.819, "highest_NQR_line_MHz": 0.225}, "O29": {"Vzz_1e21_V_per_m2": 2.66, "asymmetry": 0.29, "isotope": "17O", "quadrupole_coupling_size_MHz": 1.65, "highest_NQR_line_MHz": 0.487}, "O30": {"Vzz_1e21_V_per_m2": 2.11, "asymmetry": 0.39, "isotope": "17O", "quadrupole_coupling_size_MHz": 1.31, "highest_NQR_line_MHz": 0.382}}}, "ground_state": {"method": "r²SCAN+U", "program": "dft", "energy_above_hull_meV_per_atom": 0, "magnetic_order": "ferrimagnetic", "kind_of_order_is_decided_in_this_method": false}, "notes_on_the_results": {"notes": ["Where the asymmetry is near 1, Vzz's sign and axis say little.", "The remaining notes are on the crystal's structure and ground state.", "The magnetic order is undecided, since the lowest states are too close to rank with confidence.", "The gap depends on the order: in r²SCAN+U and on the same k-points, another state, with opposed spins and no net moment, has a gap that is 0.05 eV wider."]}, "run_times": {"this_property": ["r²SCAN+U single point with electric field gradients (54 atoms, 64 k-points, spin-polarised): 9.0 min on 16 vCPUs (Intel Xeon)."]}}